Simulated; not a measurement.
{"material": "Zn on CdSe(000-1)", "family": "semiconductors under one contact", "design": {"semiconductor": "CdSe", "face": "(000-1)", "contact": "Zn"}, "name": "Zn on CdSe(000-1)", "semiconductor": "CdSe", "semiconductor_face": "(000-1)", "contact": "Zn", "contact_structure": "hcp", "contact_space_group": "P6_3/mmc", "spin": "none, so any magnetic order is left out", "terminating_element": null, "segregated_element": null, "method": "Periodic cells of alternating semiconductor and contact, each with two interfaces and its own orientation of the contact, which takes the strain. The learned potential PET-MAD chose each cell's endings and arrangement. Our DFT code then relaxed all but the semiconductor's middle in r²SCAN (PAW, 480 eV). A barrier joins r²SCAN's Fermi level to the bulk's HSE06 band edges through the electrostatic potential in that middle, with spin–orbit coupling in the valence edge. It is the named face's, and the interface energy is the mean of that face's and the opposite one's. The interface energy is against the bulk semiconductor and the strained contact, whose strain energy is the learned potential's, at the chemical potentials given, and against the pure element for any added atoms. A relaxation has settled once its forces are under 0.12 eV/Å and the next step promises under 0.03 eV, or once they are under 0.35 eV/Å and two steps have gained under 0.03 eV.", "check_against_measurements": {"summary": "The calculated electron barriers were compared with 84 published values, for cleanly laid metals and a few silicides on 16 semiconductors, and their difference between two semiconductors under one contact was 0.42 eV off (root mean square), or 0.38 eV without two partly finished cases. Diamond, SiC, GaN and ZnO were then set aside, as their barriers had been 0.6 to 1.2 eV off in separate checks of changing the contact, and on the other eleven it was 0.30 eV off, against 0.58 eV for predicting none, with barriers that were 0.16 eV too low on average, and nearly 0.4 eV on ZnS, ZnTe and CdTe. The difference between two contacts on one III–V crystal was worse than predicting none, and so was that between two nitrides or other such compounds on Si or Ge. On Ge, counting a later comparison, six of the seven contacts that were calculated under 0.35 eV measure 0.49 to 0.60. The ordered alloys, InAs, GaSb, AlSb, AlP, BP, BAs, BeTe, CdSe, the polar faces of CdS, compound contacts on any of these but Si and Ge, hole barriers, interface energies and the effect of changing the face are unchecked.", "properties": {"electron barrier": {"bar": "missed, with an error in a change of 0.42 eV, against a bar of 0.40 and 1.50 for predicting no change, once two partly finished cases are counted", "least_change_taken_as_resolved": "0.45 eV"}}, "failed": {"a barrier's change between two contacts on one III–V crystal": "an error in a change of 0.22 eV, against a bar of 0.40 and 0.17 for predicting no change", "a barrier's change between two nitrides or other such compounds on Si or Ge": "an error in a change of 0.36 eV, against a bar of 0.40 and 0.26 for predicting no change"}}, "notes": ["on this polar face the barrier is rough, as the potential's slope in the semiconductor's middle is followed in a straight line to the face", "every interface is clean and at 0 K; the search lets the outer 3 to 4 Å of each crystal mix, which for a reactive metal can take up most or all of the contact, as that may be only 11 Å thick", "the search is short and can miss the lowest arrangement, and the barriers have no image lowering or band bending", "the k-mesh is shifted to leave out the zone's centre, so states at a band's very edge aren't sampled; a negative barrier means that the Fermi level lies in the band, and its size is rough", "VASP supplied the band edges' small steps from the k-mesh to the true extrema, and the spin–orbit shift", "the search could add or remove outer atoms, so the element that meets the contact needn't be the one that usually ends this face"], "caution": "Some of these results are doubtful; see the notes after them.", "electron_barrier_eV": 0.05, "hole_barrier_eV": 1.37, "hse06_band_gap_eV": 1.41, "interface_energy_J_per_m2": 0.09, "values_are": "means over the cells", "cells_without_a_result": 0, "barrier_standard_error_eV": 0.08, "barrier_standard_error_is": "from the 0.14 eV by which such a contact's cells usually scatter", "chemical_potentials_against_the_elements_eV": {"Cd": -0.76, "Se": -0.76, "Zn": 0.0}, "cells": [{"contact_face": "(0001)", "contact_strains_percent": [-4.5, -4.5], "area_angstrom2": 49.1, "formula": "Cd21Se25Zn49", "electron_barrier_eV": 0.13, "hole_barrier_eV": 1.29, "interface_energy_J_per_m2": 0.05, "rough_electron_barrier_at_the_opposite_face_eV": -0.1, "k_mesh": [4, 4, 1], "largest_force_eV_per_angstrom": 0.094, "relaxation_settled": true, "thickest_mixed_layer_angstrom": 0.0, "contact_atoms": 49, "contact_atoms_over_3.6_angstrom_from_the_semiconductors": 39, "structure_from_the_learned_potential": {"lattice_angstrom": [[6.519, 3.764, 0.0], [-6.519, 3.764, 0.0], [1.533, 2.1, 42.054]], "species": ["Zn", "Zn", "Zn", "Zn", "Zn", "Zn", "Zn", "Zn", "Zn", "Zn", "Zn", "Zn", "Zn", "Se", "Se", "Se", "Se", "Cd", "Cd", "Cd", "Se", "Se", "Se", "Cd", "Cd", "Cd", "Se", "Se", "Se", "Cd", "Cd", "Cd", "Se", "Se", "Se", "Cd", "Cd", "Cd", "Se", "Se", "Se", "Cd", "Cd", "Cd", "Se", "Se", "Se", "Cd", "Cd", "Cd", "Se", "Se", "Se", "Cd", "Cd", "Cd", "Se", "Se", "Se", "Zn", "Zn", "Zn", "Zn", "Zn", "Zn", "Zn", "Zn", "Zn", "Zn", "Zn", "Zn", "Zn", "Zn", "Zn", "Zn", "Zn", "Zn", "Zn", "Zn", "Zn", "Zn", "Zn", "Zn", "Zn", "Zn", "Zn", "Zn", "Zn", "Zn", "Zn", "Zn", "Zn", "Zn", "Zn", "Zn"], "cartesian_positions_angstrom": [[0.28, 1.109, -15.86], [-4.059, 3.562, -15.6], [-1.955, 4.894, -15.76], [0.301, 3.589, -15.267], [0.266, 6.093, -15.501], [-1.907, 2.319, -15.232], [4.627, 3.566, -15.094], [2.427, 2.235, -14.899], [2.417, 4.86, -14.764], [-0.229, 1.501, -13.192], [0.082, 5.105, -12.964], [-3.286, 3.121, -13.04], [3.329, 3.334, -12.64], [2.056, 1.344, -12.374], [-1.183, 3.341, -11.895], [5.59, 3.298, -11.942], [2.146, 5.135, -11.643], [-2.136, 3.73, -9.332], [-0.034, 7.511, -9.369], [2.155, 3.807, -9.174], [2.169, 1.235, -8.541], [-2.15, 1.256, -8.402], [-0.036, 5.043, -8.397], [2.173, 1.255, -5.757], [-2.173, 1.255, -5.757], [0.0, 5.018, -5.757], [-2.173, 3.764, -4.877], [0.0, 0.0, -4.877], [2.173, 3.764, -4.877], [-2.173, 3.764, -2.212], [0.0, 0.0, -2.212], [2.173, 3.764, -2.212], [2.173, 1.255, -1.332], [-2.173, 1.255, -1.332], [0.0, 5.018, -1.332], [2.173, 1.255, 1.332], [-2.173, 1.255, 1.332], [0.0, 5.018, 1.332], [-2.173, 3.764, 2.212], [0.0, 0.0, 2.212], [2.173, 3.764, 2.212], [-2.173, 3.764, 4.877], [0.0, 0.0, 4.877], [2.173, 3.764, 4.877], [2.173, 1.255, 5.757], [-2.173, 1.255, 5.757], [0.0, 5.018, 5.757], [2.169, 1.252, 8.404], [-2.179, 1.253, 8.405], [-0.006, 5.015, 8.405], [-0.005, 7.526, 9.292], [-2.18, 3.763, 9.298], [2.167, 3.762, 9.295], [-0.002, 0.038, 11.931], [-2.178, 3.806, 11.939], [2.169, 3.806, 11.935], [-2.172, 1.29, 12.843], [-0.003, 5.056, 12.85], [2.167, 1.293, 12.852], [4.115, 4.737, 15.316], [-4.577, 4.732, 15.326], [-0.233, 4.737, 15.329], [-2.362, 6.01, 16.013], [1.976, 6.009, 16.012], [-0.194, 2.251, 16.006], [1.944, 3.523, 16.061], [-0.232, 7.285, 16.085], [-2.405, 3.514, 16.072], [2.547, 1.898, 18.063], [0.404, 5.662, 18.133], [-1.766, 1.903, 18.12], [-3.935, 3.196, 18.692], [0.409, 3.198, 18.817], [4.758, 3.186, 18.721], [2.595, 4.431, 18.762], [-1.75, 4.444, 18.688], [0.429, 0.688, 18.794], [-0.354, 4.46, 21.875], [-2.513, 5.614, 21.018], [-2.474, 3.13, 20.994], [1.823, 3.121, 21.127], [-4.648, 4.37, 21.654], [1.827, 5.635, 21.071], [-0.328, 1.895, 21.187], [-0.308, 6.864, 21.014], [4.03, 4.382, 21.352], [0.564, 5.344, 24.457], [4.919, 2.766, 23.519], [-1.66, 4.058, 24.404], [2.684, 4.126, 23.694], [2.713, 1.617, 24.142], [-3.803, 2.862, 23.757], [0.504, 2.86, 23.744], [0.523, 0.335, 23.971], [-1.652, 1.575, 23.984]]}, "structure_relaxed_in_r2scan": {"lattice_angstrom": [[6.519, 3.764, 0.0], [-6.519, 3.764, 0.0], [1.553, 2.176, 41.914]], "species": ["Zn", "Zn", "Zn", "Zn", "Zn", "Zn", "Zn", "Zn", "Zn", "Zn", "Zn", "Zn", "Zn", "Se", "Se", "Se", "Se", "Cd", "Cd", "Cd", "Se", "Se", "Se", "Cd", "Cd", "Cd", "Se", "Se", "Se", "Cd", "Cd", "Cd", "Se", "Se", "Se", "Cd", "Cd", "Cd", "Se", "Se", "Se", "Cd", "Cd", "Cd", "Se", "Se", "Se", "Cd", "Cd", "Cd", "Se", "Se", "Se", "Cd", "Cd", "Cd", "Se", "Se", "Se", "Zn", "Zn", "Zn", "Zn", "Zn", "Zn", "Zn", "Zn", "Zn", "Zn", "Zn", "Zn", "Zn", "Zn", "Zn", "Zn", "Zn", "Zn", "Zn", "Zn", "Zn", "Zn", "Zn", "Zn", "Zn", "Zn", "Zn", "Zn", "Zn", "Zn", "Zn", "Zn", "Zn", "Zn", "Zn", "Zn"], "cartesian_positions_angstrom": [[0.214, 1.094, -15.816], [-4.15, 3.546, -15.527], [-2.024, 4.828, -15.699], [0.242, 3.571, -15.232], [0.174, 6.087, -15.463], [-1.963, 2.296, -15.186], [4.44, 3.579, -15.598], [2.366, 2.222, -14.828], [2.348, 4.856, -14.685], [-0.138, 1.579, -13.213], [0.156, 5.099, -12.927], [-3.237, 3.166, -13.049], [3.428, 3.37, -12.651], [2.142, 1.406, -12.279], [-1.146, 3.363, -11.857], [5.693, 3.347, -12.003], [2.218, 5.152, -11.611], [-2.13, 3.716, -9.326], [-0.03, 7.497, -9.41], [2.156, 3.776, -9.208], [2.17, 1.217, -8.507], [-2.143, 1.232, -8.391], [-0.021, 5.038, -8.384], [2.173, 1.255, -5.757], [-2.173, 1.255, -5.757], [0.0, 5.018, -5.757], [-2.173, 3.764, -4.877], [0.0, 0.0, -4.877], [2.173, 3.764, -4.877], [-2.173, 3.764, -2.212], [0.0, 0.0, -2.212], [2.173, 3.764, -2.212], [2.173, 1.255, -1.332], [-2.173, 1.255, -1.332], [0.0, 5.018, -1.332], [2.173, 1.255, 1.332], [-2.173, 1.255, 1.332], [0.0, 5.018, 1.332], [-2.173, 3.764, 2.212], [0.0, 0.0, 2.212], [2.173, 3.764, 2.212], [-2.173, 3.764, 4.877], [0.0, 0.0, 4.877], [2.173, 3.764, 4.877], [2.173, 1.255, 5.757], [-2.173, 1.255, 5.757], [0.0, 5.018, 5.757], [2.173, 1.217, 8.417], [-2.174, 1.218, 8.42], [-0.001, 4.981, 8.418], [0.001, 7.487, 9.285], [-2.174, 3.724, 9.286], [2.171, 3.722, 9.286], [0.0, -0.104, 11.949], [-2.175, 3.664, 11.95], [2.166, 3.659, 11.95], [-2.176, 1.145, 12.825], [-0.004, 4.91, 12.843], [2.174, 1.144, 12.849], [4.31, 4.648, 15.311], [-4.37, 4.638, 15.336], [-0.057, 4.647, 15.334], [-2.183, 5.906, 16.199], [2.144, 5.895, 16.119], [-0.028, 2.14, 16.026], [2.139, 3.4, 16.066], [-0.032, 7.163, 16.035], [-2.206, 3.388, 16.202], [2.53, 1.964, 18.249], [0.366, 5.745, 18.399], [-1.774, 1.987, 18.456], [-3.976, 3.242, 18.646], [0.384, 3.245, 18.79], [4.731, 3.227, 18.758], [2.536, 4.481, 18.662], [-1.782, 4.504, 18.726], [0.409, 0.728, 18.83], [-0.455, 4.557, 21.937], [-2.586, 5.714, 21.035], [-2.556, 3.248, 20.99], [1.755, 3.239, 21.235], [-4.719, 4.482, 21.557], [1.747, 5.738, 21.176], [-0.399, 2.032, 21.116], [-0.386, 6.979, 21.155], [3.937, 4.489, 20.982], [0.527, 5.428, 24.396], [4.861, 2.827, 23.526], [-1.719, 4.108, 24.403], [2.673, 4.212, 23.697], [2.682, 1.706, 24.028], [-3.869, 2.952, 23.803], [0.462, 2.942, 23.748], [0.444, 0.417, 23.899], [-1.715, 1.695, 23.478]]}}, {"contact_face": "(0001)", "contact_strains_percent": [0.4, 0.4], "area_angstrom2": 114.5, "formula": "Cd49Se57Zn125", "electron_barrier_eV": -0.05, "hole_barrier_eV": 1.47, "interface_energy_J_per_m2": 0.07, "rough_electron_barrier_at_the_opposite_face_eV": -0.12, "k_mesh": [4, 4, 1], "largest_force_eV_per_angstrom": 0.025, "relaxation_settled": true, "thickest_mixed_layer_angstrom": 0.0, "contact_atoms": 125, "contact_atoms_over_3.6_angstrom_from_the_semiconductors": 103, "structure_from_the_learned_potential": {"lattice_angstrom": [[8.692, 7.528, 0.0], [-10.865, 3.764, 0.0], [5.964, 1.223, 43.264]], "species": ["Zn", "Zn", "Zn", "Zn", "Zn", "Zn", "Zn", "Zn", "Zn", "Zn", "Zn", "Zn", "Zn", "Zn", "Zn", "Zn", "Zn", "Zn", "Zn", "Zn", "Zn", "Zn", "Zn", "Zn", "Zn", "Zn", "Zn", "Zn", "Se", "Se", "Se", "Se", "Se", "Se", "Se", "Se", "Cd", "Cd", "Cd", "Cd", "Cd", "Cd", "Cd", "Se", "Se", "Se", "Se", "Se", "Se", "Se", "Cd", "Cd", "Cd", "Cd", "Cd", "Cd", "Cd", "Se", "Se", "Se", "Se", "Se", "Se", "Se", "Cd", "Cd", "Cd", "Cd", "Cd", "Cd", "Cd", "Se", "Se", "Se", "Se", "Se", "Se", "Se", "Cd", "Cd", "Cd", "Cd", "Cd", "Cd", "Cd", "Se", "Se", "Se", "Se", "Se", "Se", "Se", "Cd", "Cd", "Cd", "Cd", "Cd", "Cd", "Cd", "Se", "Se", "Se", "Se", "Se", "Se", "Se", "Cd", "Cd", "Cd", "Cd", "Cd", "Cd", "Cd", "Se", "Se", "Se", "Se", "Se", "Se", "Se", "Cd", "Cd", "Cd", "Cd", "Cd", "Cd", "Cd", "Se", "Se", "Se", "Se", "Se", "Se", "Se", "Zn", "Zn", "Zn", "Zn", "Zn", "Zn", "Zn", "Zn", "Zn", "Zn", "Zn", "Zn", "Zn", "Zn", "Zn", "Zn", "Zn", "Zn", "Zn", "Zn", "Zn", "Zn", "Zn", "Zn", "Zn", "Zn", "Zn", "Zn", "Zn", "Zn", "Zn", "Zn", "Zn", "Zn", "Zn", "Zn", "Zn", "Zn", "Zn", "Zn", "Zn", "Zn", "Zn", "Zn", "Zn", "Zn", "Zn", "Zn", "Zn", "Zn", "Zn", "Zn", "Zn", "Zn", "Zn", "Zn", "Zn", "Zn", "Zn", "Zn", "Zn", "Zn", "Zn", "Zn", "Zn", "Zn", "Zn", "Zn", "Zn", "Zn", "Zn", "Zn", "Zn", "Zn", "Zn", "Zn", "Zn", "Zn", "Zn", "Zn", "Zn", "Zn", "Zn", "Zn", "Zn", "Zn", "Zn", "Zn", "Zn", "Zn", "Zn", "Zn", "Zn", "Zn", "Zn", "Zn", "Zn"], "cartesian_positions_angstrom": [[4.927, 7.566, -15.516], [-4.612, 6.996, -15.512], [1.833, 4.254, -15.537], [-1.507, 10.34, -15.351], [0.467, 8.577, -15.355], [-7.691, 3.652, -15.349], [-3.224, 2.615, -15.303], [-0.675, 3.43, -15.323], [-2.658, 5.229, -15.294], [-0.159, 6.004, -15.244], [-5.148, 4.396, -15.237], [-7.115, 6.224, -15.167], [-1.253, 0.879, -15.218], [-4.017, 9.55, -15.151], [2.411, 6.797, -15.118], [2.96, 9.359, -15.011], [1.26, 1.662, -15.003], [-2.087, 7.789, -14.987], [4.345, 5.02, -14.381], [5.37, 7.017, -13.048], [2.122, 4.901, -13.047], [-5.314, 6.95, -13.023], [1.528, 8.439, -12.863], [-8.068, 4.641, -12.86], [-2.137, 9.519, -12.84], [-1.589, 5.978, -12.857], [-4.388, 3.169, -12.854], [-0.554, 2.161, -12.857], [-2.177, 3.768, -11.983], [0.013, 10.044, -11.853], [-3.244, 7.54, -11.851], [3.798, 8.47, -11.862], [0.603, 6.433, -11.843], [1.626, 2.817, -11.863], [-5.868, 4.848, -11.845], [7.448, 7.561, -11.84], [0.088, 7.482, -9.328], [-6.525, 3.867, -9.337], [-2.174, 3.77, -9.287], [-2.263, 11.248, -9.319], [4.281, 7.617, -9.266], [-4.242, 7.54, -9.258], [2.131, 3.673, -9.267], [-8.756, 4.942, -8.427], [4.344, 5.024, -8.595], [-4.321, 5.044, -8.404], [-2.072, 8.775, -8.426], [-2.215, 1.275, -8.402], [0.005, 4.984, -8.404], [2.13, 8.884, -8.426], [-8.692, 5.018, -5.757], [4.346, 5.018, -5.757], [-4.346, 5.018, -5.757], [-2.173, 8.782, -5.757], [-2.173, 1.255, -5.757], [0.0, 5.018, -5.757], [2.173, 8.782, -5.757], [-6.519, 3.764, -4.877], [-4.346, 7.528, -4.877], [-2.173, 3.764, -4.877], [0.0, 7.528, -4.877], [0.0, 0.0, -4.877], [2.173, 3.764, -4.877], [4.346, 7.528, -4.877], [-6.519, 3.764, -2.212], [-4.346, 7.528, -2.212], [-2.173, 3.764, -2.212], [0.0, 7.528, -2.212], [0.0, 0.0, -2.212], [2.173, 3.764, -2.212], [4.346, 7.528, -2.212], [-8.692, 5.018, -1.332], [4.346, 5.018, -1.332], [-4.346, 5.018, -1.332], [-2.173, 8.782, -1.332], [-2.173, 1.255, -1.332], [0.0, 5.018, -1.332], [2.173, 8.782, -1.332], [-8.692, 5.018, 1.332], [4.346, 5.018, 1.332], [-4.346, 5.018, 1.332], [-2.173, 8.782, 1.332], [-2.173, 1.255, 1.332], [0.0, 5.018, 1.332], [2.173, 8.782, 1.332], [-6.519, 3.764, 2.212], [-4.346, 7.528, 2.212], [-2.173, 3.764, 2.212], [0.0, 7.528, 2.212], [0.0, 0.0, 2.212], [2.173, 3.764, 2.212], [4.346, 7.528, 2.212], [-6.519, 3.764, 4.877], [-4.346, 7.528, 4.877], [-2.173, 3.764, 4.877], [0.0, 7.528, 4.877], [0.0, 0.0, 4.877], [2.173, 3.764, 4.877], [4.346, 7.528, 4.877], [-8.692, 5.018, 5.757], [4.346, 5.018, 5.757], [-4.346, 5.018, 5.757], [-2.173, 8.782, 5.757], [-2.173, 1.255, 5.757], [0.0, 5.018, 5.757], [2.173, 8.782, 5.757], [-8.691, 5.016, 8.418], [4.326, 5.006, 8.403], [-4.362, 4.982, 8.4], [-2.193, 8.811, 8.4], [-2.152, 1.239, 8.403], [0.04, 5.021, 8.4], [2.177, 8.804, 8.403], [-0.013, 7.545, 9.243], [-2.15, 3.767, 9.241], [-4.353, 7.504, 9.244], [4.347, 7.526, 9.261], [8.692, 7.532, 9.356], [-6.525, 3.759, 9.358], [2.179, 3.76, 9.356], [-2.131, 3.788, 11.859], [-0.044, 7.549, 11.862], [-4.34, 7.481, 11.862], [4.345, 7.53, 11.886], [8.626, 7.52, 12.022], [-6.486, 3.703, 12.024], [2.2, 3.82, 12.022], [-8.695, 5.016, 12.814], [-2.232, 8.757, 12.859], [-2.236, 1.32, 12.854], [-4.298, 4.977, 12.852], [0.007, 5.08, 12.855], [2.146, 8.69, 12.861], [4.434, 5.039, 12.852], [-8.698, 5.014, 15.244], [-3.725, 4.404, 15.23], [5.187, 5.247, 15.242], [-3.013, 8.545, 15.252], [-2.794, 1.861, 15.25], [1.947, 7.93, 15.255], [0.211, 5.855, 15.247], [-5.177, 2.387, 16.055], [6.826, 7.042, 16.071], [2.688, 5.615, 16.07], [-4.662, 6.748, 16.11], [-0.517, 8.184, 16.11], [-0.316, 1.593, 16.141], [3.708, 3.235, 16.131], [-7.748, 2.694, 16.135], [-1.349, 3.877, 16.11], [-1.547, 10.556, 16.158], [-6.207, 4.674, 16.148], [1.222, 3.583, 16.154], [-2.177, 6.269, 16.296], [4.345, 7.527, 16.325], [-8.694, 5.026, 17.883], [5.209, 4.675, 18.044], [1.427, 8.22, 18.061], [-4.216, 4.128, 18.016], [-2.298, 2.196, 18.075], [0.726, 5.588, 18.068], [-3.027, 9.145, 18.082], [-0.317, 0.402, 18.624], [2.672, 3.85, 18.608], [0.172, 2.993, 18.658], [-6.695, 3.314, 18.62], [-0.498, 9.958, 18.657], [-6.19, 5.893, 18.652], [3.944, 9.022, 18.653], [-1.08, 7.368, 18.69], [5.822, 7.147, 18.656], [3.257, 6.453, 18.66], [-3.665, 6.692, 18.683], [-1.781, 4.788, 18.688], [-3.772, 2.61, 20.895], [-1.841, 0.822, 20.828], [-1.278, 3.376, 20.932], [-0.674, 5.944, 20.922], [0.681, 1.595, 20.93], [1.243, 4.176, 20.868], [1.805, 6.741, 20.883], [-8.232, 3.586, 20.904], [-7.679, 6.153, 20.891], [3.785, 4.963, 20.832], [4.34, 7.547, 20.958], [2.391, 9.316, 20.811], [-5.726, 4.377, 20.925], [-5.15, 6.96, 20.909], [6.293, 5.744, 20.876], [-3.234, 5.152, 20.897], [-2.631, 7.753, 20.904], [-2.057, 10.316, 20.881], [-0.115, 8.528, 20.922], [3.88, 9.006, 23.301], [5.843, 7.227, 23.255], [-2.286, 2.257, 23.207], [-1.716, 4.836, 23.267], [-0.347, 0.486, 23.289], [0.229, 3.045, 23.312], [0.799, 5.633, 23.207], [-0.56, 9.991, 23.319], [-8.696, 5.035, 23.14], [2.745, 3.861, 23.216], [3.325, 6.415, 23.258], [1.385, 8.222, 23.118], [-6.734, 3.257, 23.305], [-6.175, 5.825, 23.279], [5.251, 4.64, 23.181], [-4.23, 4.046, 23.206], [-3.65, 6.629, 23.297], [-3.08, 9.198, 23.123], [-1.137, 7.412, 23.323], [-3.784, 2.591, 25.609], [-1.831, 0.798, 25.66], [-1.245, 3.387, 25.622], [-0.67, 5.971, 25.659], [0.652, 1.61, 25.709], [1.256, 4.188, 25.52], [1.834, 6.756, 25.516], [-8.243, 3.575, 25.583], [-7.668, 6.18, 25.509], [3.768, 4.978, 25.702], [4.344, 7.558, 25.552], [2.418, 9.358, 25.659], [-5.734, 4.397, 25.681], [-5.147, 6.96, 25.543], [6.272, 5.76, 25.502], [-3.209, 5.185, 25.605], [-2.626, 7.721, 25.665], [-2.05, 10.327, 25.528], [-0.133, 8.561, 25.603]]}, "structure_relaxed_in_r2scan": {"lattice_angstrom": [[8.692, 7.528, 0.0], [-10.865, 3.764, 0.0], [5.958, 1.231, 43.119]], "species": ["Zn", "Zn", "Zn", "Zn", "Zn", "Zn", "Zn", "Zn", "Zn", "Zn", "Zn", "Zn", "Zn", "Zn", "Zn", "Zn", "Zn", "Zn", "Zn", "Zn", "Zn", "Zn", "Zn", "Zn", "Zn", "Zn", "Zn", "Zn", "Se", "Se", "Se", "Se", "Se", "Se", "Se", "Se", "Cd", "Cd", "Cd", "Cd", "Cd", "Cd", "Cd", "Se", "Se", "Se", "Se", "Se", "Se", "Se", "Cd", "Cd", "Cd", "Cd", "Cd", "Cd", "Cd", "Se", "Se", "Se", "Se", "Se", "Se", "Se", "Cd", "Cd", "Cd", "Cd", "Cd", "Cd", "Cd", "Se", "Se", "Se", "Se", "Se", "Se", "Se", "Cd", "Cd", "Cd", "Cd", "Cd", "Cd", "Cd", "Se", "Se", "Se", "Se", "Se", "Se", "Se", "Cd", "Cd", "Cd", "Cd", "Cd", "Cd", "Cd", "Se", "Se", "Se", "Se", "Se", "Se", "Se", "Cd", "Cd", "Cd", "Cd", "Cd", "Cd", "Cd", "Se", "Se", "Se", "Se", "Se", "Se", "Se", "Cd", "Cd", "Cd", "Cd", "Cd", "Cd", "Cd", "Se", "Se", "Se", "Se", "Se", "Se", "Se", "Zn", "Zn", "Zn", "Zn", "Zn", "Zn", "Zn", "Zn", "Zn", "Zn", "Zn", "Zn", "Zn", "Zn", "Zn", "Zn", "Zn", "Zn", "Zn", "Zn", "Zn", "Zn", "Zn", "Zn", "Zn", "Zn", "Zn", "Zn", "Zn", "Zn", "Zn", "Zn", "Zn", "Zn", "Zn", "Zn", "Zn", "Zn", "Zn", "Zn", "Zn", "Zn", "Zn", "Zn", "Zn", "Zn", "Zn", "Zn", "Zn", "Zn", "Zn", "Zn", "Zn", "Zn", "Zn", "Zn", "Zn", "Zn", "Zn", "Zn", "Zn", "Zn", "Zn", "Zn", "Zn", "Zn", "Zn", "Zn", "Zn", "Zn", "Zn", "Zn", "Zn", "Zn", "Zn", "Zn", "Zn", "Zn", "Zn", "Zn", "Zn", "Zn", "Zn", "Zn", "Zn", "Zn", "Zn", "Zn", "Zn", "Zn", "Zn", "Zn", "Zn", "Zn", "Zn", "Zn", "Zn"], "cartesian_positions_angstrom": [[4.906, 7.55, -15.386], [-4.609, 7.002, -15.386], [1.843, 4.228, -15.394], [-1.51, 10.336, -15.306], [0.463, 8.552, -15.312], [-7.676, 3.636, -15.301], [-3.221, 2.607, -15.243], [-0.68, 3.417, -15.254], [-2.659, 5.214, -15.271], [-0.131, 5.977, -15.212], [-5.149, 4.406, -15.222], [-7.096, 6.217, -15.203], [-1.281, 0.854, -15.214], [-4.029, 9.545, -15.191], [2.411, 6.76, -15.21], [2.945, 9.355, -15.147], [1.254, 1.626, -15.084], [-2.07, 7.776, -15.092], [4.335, 5.012, -14.352], [5.207, 6.838, -12.871], [2.325, 4.853, -12.873], [-5.378, 7.143, -12.857], [1.541, 8.473, -12.865], [-8.108, 4.656, -12.87], [-2.151, 9.484, -12.856], [-1.548, 5.94, -12.877], [-4.358, 3.229, -12.866], [-0.605, 2.122, -12.871], [-2.166, 3.766, -11.942], [-0.007, 10.05, -11.842], [-3.192, 7.502, -11.836], [3.784, 8.545, -11.862], [0.665, 6.421, -11.879], [1.57, 2.784, -11.835], [-5.887, 4.903, -11.886], [7.382, 7.505, -11.862], [0.094, 7.492, -9.397], [-6.535, 3.863, -9.406], [-2.173, 3.77, -9.263], [-2.25, 11.232, -9.385], [4.278, 7.633, -9.28], [-4.226, 7.537, -9.267], [2.12, 3.66, -9.272], [-8.758, 4.924, -8.414], [4.346, 5.025, -8.588], [-4.339, 5.038, -8.394], [-2.053, 8.771, -8.412], [-2.199, 1.259, -8.394], [0.011, 5.003, -8.392], [2.124, 8.894, -8.417], [-8.692, 5.018, -5.757], [4.346, 5.018, -5.757], [-4.346, 5.018, -5.757], [-2.173, 8.782, -5.757], [-2.173, 1.255, -5.757], [0.0, 5.018, -5.757], [2.173, 8.782, -5.757], [-6.519, 3.764, -4.877], [-4.346, 7.528, -4.877], [-2.173, 3.764, -4.877], [0.0, 7.528, -4.877], [0.0, 0.0, -4.877], [2.173, 3.764, -4.877], [4.346, 7.528, -4.877], [-6.519, 3.764, -2.212], [-4.346, 7.528, -2.212], [-2.173, 3.764, -2.212], [0.0, 7.528, -2.212], [0.0, 0.0, -2.212], [2.173, 3.764, -2.212], [4.346, 7.528, -2.212], [-8.692, 5.018, -1.332], [4.346, 5.018, -1.332], [-4.346, 5.018, -1.332], [-2.173, 8.782, -1.332], [-2.173, 1.255, -1.332], [0.0, 5.018, -1.332], [2.173, 8.782, -1.332], [-8.692, 5.018, 1.332], [4.346, 5.018, 1.332], [-4.346, 5.018, 1.332], [-2.173, 8.782, 1.332], [-2.173, 1.255, 1.332], [0.0, 5.018, 1.332], [2.173, 8.782, 1.332], [-6.519, 3.764, 2.212], [-4.346, 7.528, 2.212], [-2.173, 3.764, 2.212], [0.0, 7.528, 2.212], [0.0, 0.0, 2.212], [2.173, 3.764, 2.212], [4.346, 7.528, 2.212], [-6.519, 3.764, 4.877], [-4.346, 7.528, 4.877], [-2.173, 3.764, 4.877], [0.0, 7.528, 4.877], [0.0, 0.0, 4.877], [2.173, 3.764, 4.877], [4.346, 7.528, 4.877], [-8.692, 5.018, 5.757], [4.346, 5.018, 5.757], [-4.346, 5.018, 5.757], [-2.173, 8.782, 5.757], [-2.173, 1.255, 5.757], [0.0, 5.018, 5.757], [2.173, 8.782, 5.757], [-8.693, 5.018, 8.433], [4.323, 5.004, 8.414], [-4.36, 4.987, 8.412], [-2.196, 8.81, 8.414], [-2.152, 1.24, 8.415], [0.035, 5.022, 8.414], [2.173, 8.807, 8.415], [-0.014, 7.545, 9.24], [-2.153, 3.766, 9.238], [-4.356, 7.507, 9.243], [4.345, 7.526, 9.245], [8.693, 7.532, 9.348], [-6.523, 3.762, 9.347], [2.176, 3.76, 9.349], [-2.149, 3.79, 11.876], [-0.045, 7.542, 11.88], [-4.346, 7.488, 11.883], [4.342, 7.526, 11.891], [8.626, 7.523, 12.035], [-6.484, 3.713, 12.032], [2.199, 3.821, 12.036], [-8.693, 5.018, 12.818], [-2.229, 8.757, 12.855], [-2.245, 1.317, 12.842], [-4.302, 4.991, 12.861], [-0.005, 5.072, 12.844], [2.149, 8.697, 12.843], [4.428, 5.048, 12.855], [-8.694, 5.026, 15.257], [-3.759, 4.431, 15.259], [5.166, 5.231, 15.259], [-2.982, 8.576, 15.256], [-2.767, 1.861, 15.24], [1.937, 7.969, 15.242], [0.216, 5.827, 15.242], [-5.162, 2.403, 16.1], [6.825, 7.032, 16.148], [2.663, 5.636, 16.097], [-4.663, 6.791, 16.151], [-0.485, 8.18, 16.131], [-0.308, 1.614, 16.181], [3.711, 3.243, 16.187], [-7.758, 2.7, 16.183], [-1.378, 3.862, 16.138], [-1.559, 10.561, 16.204], [-6.192, 4.674, 16.241], [1.221, 3.606, 16.196], [-2.173, 6.286, 16.274], [4.339, 7.534, 16.277], [-8.699, 5.033, 18.022], [5.238, 4.624, 18.413], [1.375, 8.215, 18.343], [-4.239, 4.053, 18.408], [-2.282, 2.275, 18.434], [0.788, 5.622, 18.401], [-3.076, 9.203, 18.344], [-0.349, 0.44, 18.613], [2.708, 3.861, 18.63], [0.204, 3.036, 18.649], [-6.726, 3.28, 18.628], [-0.542, 9.985, 18.648], [-6.183, 5.854, 18.655], [3.907, 8.987, 18.641], [-1.125, 7.39, 18.634], [5.817, 7.19, 18.637], [3.306, 6.442, 18.622], [-3.651, 6.661, 18.67], [-1.747, 4.835, 18.623], [-3.762, 2.585, 20.91], [-1.825, 0.795, 20.882], [-1.265, 3.384, 20.906], [-0.66, 5.947, 20.895], [0.688, 1.596, 20.906], [1.262, 4.157, 20.889], [1.824, 6.74, 20.885], [-8.23, 3.578, 20.886], [-7.67, 6.153, 20.886], [3.78, 4.968, 20.906], [4.348, 7.539, 20.936], [2.413, 9.317, 20.881], [-5.73, 4.376, 20.924], [-5.14, 6.945, 20.913], [6.292, 5.738, 20.874], [-3.208, 5.148, 20.88], [-2.625, 7.746, 20.909], [-2.047, 10.317, 20.86], [-0.105, 8.519, 20.89], [3.882, 8.994, 23.276], [5.829, 7.215, 23.232], [-2.296, 2.265, 23.189], [-1.722, 4.844, 23.204], [-0.355, 0.478, 23.213], [0.224, 3.051, 23.24], [0.8, 5.63, 23.202], [-0.57, 9.983, 23.249], [-8.695, 5.038, 23.125], [2.738, 3.854, 23.228], [3.318, 6.421, 23.227], [1.372, 8.207, 23.139], [-6.744, 3.254, 23.233], [-6.176, 5.833, 23.243], [5.252, 4.635, 23.195], [-4.231, 4.051, 23.181], [-3.656, 6.629, 23.269], [-3.094, 9.204, 23.128], [-1.151, 7.407, 23.224], [-3.783, 2.585, 25.543], [-1.83, 0.798, 25.538], [-1.251, 3.375, 25.506], [-0.676, 5.958, 25.537], [0.677, 1.586, 25.559], [1.256, 4.17, 25.494], [1.833, 6.744, 25.49], [-8.245, 3.565, 25.506], [-7.661, 6.158, 25.486], [3.776, 4.959, 25.606], [4.346, 7.534, 25.524], [2.406, 9.34, 25.555], [-5.725, 4.38, 25.566], [-5.134, 6.945, 25.526], [6.286, 5.755, 25.491], [-3.194, 5.177, 25.524], [-2.615, 7.729, 25.584], [-2.043, 10.304, 25.472], [-0.119, 8.545, 25.5]]}}, {"contact_face": "(0001)", "contact_strains_percent": [0.4, 0.4], "area_angstrom2": 114.5, "formula": "Cd49Se56Zn105", "electron_barrier_eV": 0.07, "hole_barrier_eV": 1.35, "interface_energy_J_per_m2": 0.16, "rough_electron_barrier_at_the_opposite_face_eV": -0.33, "k_mesh": [4, 4, 1], "largest_force_eV_per_angstrom": 0.028, "relaxation_settled": true, "thickest_mixed_layer_angstrom": 0.0, "contact_atoms": 105, "contact_atoms_over_3.6_angstrom_from_the_semiconductors": 85, "structure_from_the_learned_potential": {"lattice_angstrom": [[8.692, 7.528, 0.0], [-10.865, 3.764, 0.0], [2.057, -1.728, 40.9]], "species": ["Zn", "Zn", "Zn", "Zn", "Zn", "Zn", "Zn", "Zn", "Zn", "Zn", "Zn", "Zn", "Zn", "Zn", "Zn", "Zn", "Zn", "Zn", "Zn", "Zn", "Zn", "Zn", "Zn", "Zn", "Zn", "Zn", "Zn", "Zn", "Se", "Se", "Se", "Se", "Se", "Se", "Se", "Cd", "Cd", "Cd", "Cd", "Cd", "Cd", "Cd", "Se", "Se", "Se", "Se", "Se", "Se", "Se", "Cd", "Cd", "Cd", "Cd", "Cd", "Cd", "Cd", "Se", "Se", "Se", "Se", "Se", "Se", "Se", "Cd", "Cd", "Cd", "Cd", "Cd", "Cd", "Cd", "Se", "Se", "Se", "Se", "Se", "Se", "Se", "Cd", "Cd", "Cd", "Cd", "Cd", "Cd", "Cd", "Se", "Se", "Se", "Se", "Se", "Se", "Se", "Cd", "Cd", "Cd", "Cd", "Cd", "Cd", "Cd", "Se", "Se", "Se", "Se", "Se", "Se", "Se", "Cd", "Cd", "Cd", "Cd", "Cd", "Cd", "Cd", "Se", "Se", "Se", "Se", "Se", "Se", "Se", "Cd", "Cd", "Cd", "Cd", "Cd", "Cd", "Cd", "Se", "Se", "Se", "Se", "Se", "Se", "Se", "Zn", "Zn", "Zn", "Zn", "Zn", "Zn", "Zn", "Zn", "Zn", "Zn", "Zn", "Zn", "Zn", "Zn", "Zn", "Zn", "Zn", "Zn", "Zn", "Zn", "Zn", "Zn", "Zn", "Zn", "Zn", "Zn", "Zn", "Zn", "Zn", "Zn", "Zn", "Zn", "Zn", "Zn", "Zn", "Zn", "Zn", "Zn", "Zn", "Zn", "Zn", "Zn", "Zn", "Zn", "Zn", "Zn", "Zn", "Zn", "Zn", "Zn", "Zn", "Zn", "Zn", "Zn", "Zn", "Zn", "Zn", "Zn", "Zn", "Zn", "Zn", "Zn", "Zn", "Zn", "Zn", "Zn", "Zn", "Zn", "Zn", "Zn", "Zn", "Zn", "Zn", "Zn", "Zn", "Zn", "Zn"], "cartesian_positions_angstrom": [[2.575, 4.612, -15.526], [-6.727, 6.279, -15.533], [-1.515, 6.627, -15.476], [3.663, 7.02, -15.405], [-1.184, 2.074, -15.404], [1.377, 2.27, -15.408], [-0.056, 4.447, -15.394], [-4.13, 6.45, -15.323], [6.357, 7.262, -15.346], [-5.262, 4.093, -15.344], [-3.029, 8.906, -15.29], [-3.812, 1.896, -15.335], [1.069, 6.794, -15.282], [-7.961, 3.9, -15.328], [-0.448, 9.107, -15.338], [2.225, 9.201, -15.266], [-2.663, 4.279, -15.147], [5.228, 4.844, -15.054], [-10.486, 3.752, -14.551], [-8.01, 5.74, -13.31], [3.462, 5.423, -13.22], [-1.735, 7.984, -13.205], [-6.472, 2.841, -13.135], [2.189, 7.955, -13.028], [-2.426, 1.458, -13.024], [-4.157, 5.209, -12.95], [6.42, 5.914, -12.934], [-0.217, 4.812, -12.794], [8.137, 7.574, -12.124], [1.971, 3.871, -11.988], [-2.32, 3.753, -11.961], [-3.814, 7.503, -11.93], [4.402, 7.367, -11.906], [0.136, 7.138, -11.899], [-6.336, 4.734, -11.757], [8.617, 7.548, -9.461], [-4.228, 7.544, -9.268], [2.194, 3.76, -9.294], [-2.182, 3.745, -9.268], [4.332, 7.483, -9.206], [0.001, 7.502, -9.22], [-6.539, 3.846, -9.146], [-8.791, 5.015, -8.468], [4.39, 4.958, -8.452], [-4.315, 5.047, -8.405], [-2.109, 8.861, -8.438], [-2.195, 1.246, -8.433], [0.003, 4.987, -8.424], [2.174, 8.82, -8.47], [-8.692, 5.018, -5.757], [4.346, 5.018, -5.757], [-4.346, 5.018, -5.757], [-2.173, 8.782, -5.757], [-2.173, 1.255, -5.757], [0.0, 5.018, -5.757], [2.173, 8.782, -5.757], [-6.519, 3.764, -4.877], [-4.346, 7.528, -4.877], [-2.173, 3.764, -4.877], [0.0, 7.528, -4.877], [0.0, 0.0, -4.877], [2.173, 3.764, -4.877], [4.346, 7.528, -4.877], [-6.519, 3.764, -2.212], [-4.346, 7.528, -2.212], [-2.173, 3.764, -2.212], [0.0, 7.528, -2.212], [0.0, 0.0, -2.212], [2.173, 3.764, -2.212], [4.346, 7.528, -2.212], [-8.692, 5.018, -1.332], [4.346, 5.018, -1.332], [-4.346, 5.018, -1.332], [-2.173, 8.782, -1.332], [-2.173, 1.255, -1.332], [0.0, 5.018, -1.332], [2.173, 8.782, -1.332], [-8.692, 5.018, 1.332], [4.346, 5.018, 1.332], [-4.346, 5.018, 1.332], [-2.173, 8.782, 1.332], [-2.173, 1.255, 1.332], [0.0, 5.018, 1.332], [2.173, 8.782, 1.332], [-6.519, 3.764, 2.212], [-4.346, 7.528, 2.212], [-2.173, 3.764, 2.212], [0.0, 7.528, 2.212], [0.0, 0.0, 2.212], [2.173, 3.764, 2.212], [4.346, 7.528, 2.212], [-6.519, 3.764, 4.877], [-4.346, 7.528, 4.877], [-2.173, 3.764, 4.877], [0.0, 7.528, 4.877], [0.0, 0.0, 4.877], [2.173, 3.764, 4.877], [4.346, 7.528, 4.877], [-8.692, 5.018, 5.757], [4.346, 5.018, 5.757], [-4.346, 5.018, 5.757], [-2.173, 8.782, 5.757], [-2.173, 1.255, 5.757], [0.0, 5.018, 5.757], [2.173, 8.782, 5.757], [-8.694, 5.013, 8.409], [4.343, 5.01, 8.402], [-4.346, 5.011, 8.402], [-2.18, 8.775, 8.403], [-2.172, 1.251, 8.402], [-0.003, 5.019, 8.403], [2.166, 8.78, 8.402], [-2.173, 3.758, 9.297], [4.342, 7.523, 9.284], [-4.353, 7.519, 9.297], [-0.005, 7.528, 9.299], [2.168, 3.763, 9.296], [-6.518, 3.758, 9.301], [8.686, 7.52, 9.296], [4.332, 7.52, 11.915], [-2.17, 3.778, 11.935], [-4.346, 7.5, 11.935], [-0.027, 7.527, 11.938], [2.142, 3.765, 11.935], [-6.502, 3.77, 11.941], [-2.176, 11.257, 11.935], [-8.701, 5.01, 12.803], [-2.186, 1.251, 12.829], [4.341, 5.013, 12.835], [2.164, 8.771, 12.844], [-0.014, 5.032, 12.859], [-4.332, 5.009, 12.872], [-2.198, 8.76, 12.863], [-2.268, 1.202, 15.273], [4.35, 5.094, 15.286], [-8.713, 5.008, 15.304], [2.23, 8.71, 15.304], [-0.026, 5.043, 15.368], [-2.23, 8.742, 15.373], [-4.322, 4.99, 15.386], [-6.626, 3.712, 16.035], [-0.078, 9.955, 16.038], [2.234, 3.684, 16.046], [-0.037, 2.586, 16.058], [-6.456, 6.222, 16.071], [0.014, 0.08, 16.067], [2.083, 6.223, 16.222], [-4.276, 7.44, 16.199], [-0.141, 7.466, 16.185], [-2.166, 3.886, 16.195], [-4.351, 2.569, 16.232], [6.565, 6.226, 16.236], [4.323, 7.512, 16.355], [-2.198, 6.273, 17.305], [-1.901, 1.638, 17.877], [4.477, 4.51, 17.913], [1.607, 8.852, 17.956], [-4.841, 6.1, 18.518], [-8.601, 3.494, 18.548], [-1.049, 8.604, 18.526], [-7.505, 5.891, 18.577], [0.719, 1.863, 18.581], [-0.785, 4.058, 18.561], [-3.351, 3.933, 18.582], [-5.959, 3.702, 18.613], [0.347, 6.439, 18.59], [1.842, 4.302, 18.596], [-3.675, 8.387, 18.628], [-2.578, 10.754, 18.604], [3.044, 6.664, 18.715], [4.202, 9.018, 18.711], [5.65, 6.832, 18.715], [-3.203, 2.358, 20.885], [-2.114, 4.763, 20.864], [-0.622, 2.554, 20.959], [0.48, 4.951, 20.846], [1.647, 7.34, 20.867], [-10.0, 4.134, 20.865], [2.001, 2.76, 20.857], [3.146, 5.122, 20.899], [4.301, 7.503, 20.979], [-7.363, 4.332, 20.887], [-6.226, 6.727, 20.87], [5.78, 5.303, 20.92], [6.942, 7.728, 20.86], [-5.892, 2.16, 20.876], [-4.708, 4.556, 20.826], [-3.574, 6.908, 20.91], [-2.443, 9.253, 20.875], [-0.992, 7.103, 20.894], [0.177, 9.474, 20.888], [4.184, 9.029, 23.215], [-3.336, 3.85, 23.171], [-1.857, 1.681, 23.22], [-0.742, 4.079, 23.203], [0.409, 6.484, 23.171], [-2.556, 10.781, 23.163], [0.74, 1.889, 23.231], [1.886, 4.276, 23.18], [3.03, 6.66, 23.312], [-8.633, 3.446, 23.182], [-7.508, 5.844, 23.176], [4.509, 4.476, 23.137], [5.675, 6.85, 23.262], [1.539, 8.841, 23.147], [-6.01, 3.656, 23.19], [-4.838, 6.046, 23.137], [-3.713, 8.402, 23.306], [-2.229, 6.262, 23.342], [-1.052, 8.635, 23.299]]}, "structure_relaxed_in_r2scan": {"lattice_angstrom": [[8.692, 7.528, 0.0], [-10.865, 3.764, 0.0], [2.091, -1.778, 40.842]], "species": ["Zn", "Zn", "Zn", "Zn", "Zn", "Zn", "Zn", "Zn", "Zn", "Zn", "Zn", "Zn", "Zn", "Zn", "Zn", "Zn", "Zn", "Zn", "Zn", "Zn", "Zn", "Zn", "Zn", "Zn", "Zn", "Zn", "Zn", "Zn", "Se", "Se", "Se", "Se", "Se", "Se", "Se", "Cd", "Cd", "Cd", "Cd", "Cd", "Cd", "Cd", "Se", "Se", "Se", "Se", "Se", "Se", "Se", "Cd", "Cd", "Cd", "Cd", "Cd", "Cd", "Cd", "Se", "Se", "Se", "Se", "Se", "Se", "Se", "Cd", "Cd", "Cd", "Cd", "Cd", "Cd", "Cd", "Se", "Se", "Se", "Se", "Se", "Se", "Se", "Cd", "Cd", "Cd", "Cd", "Cd", "Cd", "Cd", "Se", "Se", "Se", "Se", "Se", "Se", "Se", "Cd", "Cd", "Cd", "Cd", "Cd", "Cd", "Cd", "Se", "Se", "Se", "Se", "Se", "Se", "Se", "Cd", "Cd", "Cd", "Cd", "Cd", "Cd", "Cd", "Se", "Se", "Se", "Se", "Se", "Se", "Se", "Cd", "Cd", "Cd", "Cd", "Cd", "Cd", "Cd", "Se", "Se", "Se", "Se", "Se", "Se", "Se", "Zn", "Zn", "Zn", "Zn", "Zn", "Zn", "Zn", "Zn", "Zn", "Zn", "Zn", "Zn", "Zn", "Zn", "Zn", "Zn", "Zn", "Zn", "Zn", "Zn", "Zn", "Zn", "Zn", "Zn", "Zn", "Zn", "Zn", "Zn", "Zn", "Zn", "Zn", "Zn", "Zn", "Zn", "Zn", "Zn", "Zn", "Zn", "Zn", "Zn", "Zn", "Zn", "Zn", "Zn", "Zn", "Zn", "Zn", "Zn", "Zn", "Zn", "Zn", "Zn", "Zn", "Zn", "Zn", "Zn", "Zn", "Zn", "Zn", "Zn", "Zn", "Zn", "Zn", "Zn", "Zn", "Zn", "Zn", "Zn", "Zn", "Zn", "Zn", "Zn", "Zn", "Zn", "Zn", "Zn", "Zn"], "cartesian_positions_angstrom": [[2.548, 4.69, -15.385], [-6.775, 6.335, -15.524], [-1.565, 6.65, -15.489], [3.69, 7.052, -15.396], [-1.203, 2.112, -15.332], [1.357, 2.305, -15.328], [-0.074, 4.488, -15.329], [-4.177, 6.486, -15.33], [6.351, 7.295, -15.364], [-5.306, 4.119, -15.379], [-3.062, 8.916, -15.347], [-3.834, 1.92, -15.339], [1.039, 6.854, -15.41], [-8.023, 3.936, -15.329], [-0.466, 9.122, -15.367], [2.209, 9.226, -15.35], [-2.695, 4.309, -15.307], [5.198, 4.883, -15.015], [-10.581, 3.749, -14.628], [-7.906, 5.828, -13.264], [3.868, 5.45, -12.962], [-1.685, 8.025, -13.244], [-6.554, 2.907, -13.261], [2.112, 8.012, -13.11], [-2.486, 1.333, -12.954], [-4.048, 5.135, -12.994], [6.432, 5.522, -12.885], [-0.112, 4.765, -12.783], [8.011, 7.339, -12.127], [2.128, 3.972, -11.95], [-2.231, 3.647, -12.0], [-3.564, 7.263, -11.806], [4.205, 7.674, -11.866], [0.164, 7.13, -11.944], [-6.274, 4.698, -11.775], [8.567, 7.515, -9.5], [-4.23, 7.516, -9.21], [2.197, 3.747, -9.275], [-2.19, 3.737, -9.328], [4.299, 7.524, -9.202], [-0.007, 7.481, -9.284], [-6.567, 3.839, -9.198], [-8.824, 4.994, -8.465], [4.398, 4.982, -8.441], [-4.328, 5.005, -8.387], [-2.099, 8.845, -8.414], [-2.204, 1.246, -8.414], [-0.008, 4.978, -8.417], [2.127, 8.829, -8.433], [-8.692, 5.018, -5.757], [4.346, 5.018, -5.757], [-4.346, 5.018, -5.757], [-2.173, 8.782, -5.757], [-2.173, 1.255, -5.757], [0.0, 5.018, -5.757], [2.173, 8.782, -5.757], [-6.519, 3.764, -4.877], [-4.346, 7.528, -4.877], [-2.173, 3.764, -4.877], [0.0, 7.528, -4.877], [0.0, 0.0, -4.877], [2.173, 3.764, -4.877], [4.346, 7.528, -4.877], [-6.519, 3.764, -2.212], [-4.346, 7.528, -2.212], [-2.173, 3.764, -2.212], [0.0, 7.528, -2.212], [0.0, 0.0, -2.212], [2.173, 3.764, -2.212], [4.346, 7.528, -2.212], [-8.692, 5.018, -1.332], [4.346, 5.018, -1.332], [-4.346, 5.018, -1.332], [-2.173, 8.782, -1.332], [-2.173, 1.255, -1.332], [0.0, 5.018, -1.332], [2.173, 8.782, -1.332], [-8.692, 5.018, 1.332], [4.346, 5.018, 1.332], [-4.346, 5.018, 1.332], [-2.173, 8.782, 1.332], [-2.173, 1.255, 1.332], [0.0, 5.018, 1.332], [2.173, 8.782, 1.332], [-6.519, 3.764, 2.212], [-4.346, 7.528, 2.212], [-2.173, 3.764, 2.212], [0.0, 7.528, 2.212], [0.0, 0.0, 2.212], [2.173, 3.764, 2.212], [4.346, 7.528, 2.212], [-6.519, 3.764, 4.877], [-4.346, 7.528, 4.877], [-2.173, 3.764, 4.877], [0.0, 7.528, 4.877], [0.0, 0.0, 4.877], [2.173, 3.764, 4.877], [4.346, 7.528, 4.877], [-8.692, 5.018, 5.757], [4.346, 5.018, 5.757], [-4.346, 5.018, 5.757], [-2.173, 8.782, 5.757], [-2.173, 1.255, 5.757], [0.0, 5.018, 5.757], [2.173, 8.782, 5.757], [-8.697, 5.017, 8.429], [4.338, 5.011, 8.423], [-4.348, 5.013, 8.422], [-2.181, 8.777, 8.423], [-2.172, 1.257, 8.424], [-0.007, 5.021, 8.424], [2.162, 8.786, 8.423], [-2.176, 3.764, 9.305], [4.34, 7.528, 9.272], [-4.354, 7.522, 9.294], [-0.007, 7.528, 9.302], [2.163, 3.765, 9.301], [-6.52, 3.764, 9.302], [8.686, 7.521, 9.296], [4.331, 7.532, 11.931], [-2.187, 3.777, 11.974], [-4.366, 7.52, 11.96], [-0.023, 7.53, 11.97], [2.137, 3.783, 11.971], [-6.511, 3.777, 11.972], [-2.197, 11.266, 11.965], [-8.713, 5.017, 12.806], [-2.198, 1.254, 12.835], [4.331, 5.035, 12.832], [2.166, 8.782, 12.838], [-0.029, 5.035, 12.882], [-4.349, 5.03, 12.884], [-2.202, 8.762, 12.868], [-2.247, 1.242, 15.314], [4.364, 5.084, 15.317], [-8.705, 5.005, 15.301], [2.201, 8.73, 15.319], [-0.033, 5.048, 15.404], [-2.216, 8.764, 15.378], [-4.344, 5.003, 15.399], [-6.622, 3.771, 16.101], [-0.037, 9.958, 16.013], [2.191, 3.701, 15.987], [-0.071, 2.558, 16.051], [-6.484, 6.312, 16.035], [0.032, 0.072, 16.082], [2.117, 6.232, 16.188], [-4.307, 7.482, 16.166], [-0.086, 7.502, 16.167], [-2.197, 3.828, 16.172], [-4.379, 2.559, 16.167], [6.556, 6.265, 16.217], [4.334, 7.522, 16.26], [-2.193, 6.27, 17.158], [-1.849, 1.733, 18.413], [4.547, 4.428, 18.342], [1.518, 8.844, 18.394], [-4.793, 6.049, 18.456], [-8.621, 3.499, 18.528], [-1.098, 8.579, 18.492], [-7.491, 5.855, 18.549], [0.766, 1.876, 18.563], [-0.752, 4.129, 18.488], [-3.345, 3.927, 18.577], [-5.95, 3.664, 18.625], [0.366, 6.431, 18.558], [1.868, 4.309, 18.564], [-3.659, 8.385, 18.574], [-2.585, 10.761, 18.595], [3.058, 6.673, 18.643], [4.199, 9.016, 18.61], [5.657, 6.859, 18.641], [-3.226, 2.349, 20.867], [-2.103, 4.732, 20.824], [-0.61, 2.541, 20.877], [0.492, 4.944, 20.841], [1.654, 7.307, 20.87], [-9.993, 4.121, 20.864], [2.004, 2.749, 20.853], [3.153, 5.116, 20.836], [4.3, 7.493, 20.942], [-7.35, 4.329, 20.908], [-6.226, 6.705, 20.846], [5.78, 5.305, 20.842], [6.941, 7.697, 20.858], [-5.887, 2.14, 20.85], [-4.711, 4.546, 20.816], [-3.574, 6.901, 20.886], [-2.438, 9.242, 20.833], [-0.975, 7.086, 20.86], [0.188, 9.477, 20.848], [4.189, 9.018, 23.152], [-3.346, 3.849, 23.141], [-1.857, 1.682, 23.147], [-0.75, 4.068, 23.13], [0.402, 6.473, 23.151], [-2.54, 10.785, 23.145], [0.763, 1.879, 23.203], [1.891, 4.267, 23.136], [3.038, 6.658, 23.218], [-8.616, 3.453, 23.15], [-7.486, 5.844, 23.178], [4.524, 4.458, 23.1], [5.683, 6.838, 23.175], [1.534, 8.836, 23.145], [-6.013, 3.655, 23.181], [-4.846, 6.063, 23.126], [-3.69, 8.4, 23.237], [-2.228, 6.242, 23.185], [-1.049, 8.639, 23.214]]}}], "notes_on_the_results": {"notes": ["in cells 1, 2 and 3 the two interfaces together are rich in the semiconductor's anions, as the search could choose among a face's endings and add atoms; a real contact with fewer to draw on could have another barrier", "the chemical potentials given are in the middle of the range that the two crystals allow; the search could add or remove atoms at those, as if from a reservoir, and the interface energy includes what that gained; had the two crystals been their only source, with pure elements left over, the same cells would give about 0.5 J/m², or less if those elements reacted in turn", "at electron barriers under 0.16 eV the Fermi level is inside r²SCAN's own conduction band, whose electrons may hold the barrier up", "the learned potential has this contact's own cell up to 12% from r²SCAN's, so its choice of cells, and the strain energy that the interface energy rests on, are less sure", "the calculated gap is 0.2 to 0.4 eV narrower than the measured one"]}, "run_times": ["structure search with the learned potential PET-MAD, 3 runs (95 to 231 atoms): 514 to 1,353 s each on 16 vCPUs (AMD EPYC).", "r²SCAN relaxation in our DFT code (95 atoms): 245 s on 16 vCPUs (Intel Xeon).", "r²SCAN single point in our DFT code (95 atoms): 526 s on 16 vCPUs (AMD EPYC).", "r²SCAN relaxation in our DFT code, 2 runs (210 to 231 atoms): 379 to 725 s each on 60 vCPUs (AMD EPYC).", "r²SCAN single point in our DFT code, 2 runs (210 to 231 atoms): 370 to 450 s each on 60 vCPUs (AMD EPYC)."]}